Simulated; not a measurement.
{"formula": "SrRh6Sb3As", "space_group": "P-6m2", "property": "Bader charges", "method": {"name": "r²SCAN, with Bader's analysis of the density", "program": "our DFT code", "known_error": "In our tests on over 100 crystals, our DFT code's and VASP's mean charges of an element differed by 0.01 e in the median, and by about 0.3 e at most, in perchlorates, where our DFT code's match a calculation with all the electrons."}, "notes": ["Sites are numbered by element in the order of the structure's list, and are given only where an element's atoms differ by 0.05 e or more.", "A Bader charge is not an oxidation state: in a salt it's usually smaller, and in an alloy it also counts how the atoms share the space.", "Our own script averages the atoms' charges, and gives any maximum of the density on a bond between two like atoms of a non-metal or metalloid to those atoms.", "Electrons between the atoms, as in an electride, count as an atom's unless the density has a maximum there.", "The values leave out spin–orbit coupling."], "structure": {"cell": {"a": 7.515, "c": 3.987}, "sites": [["Sr", "1a", 0, 0, 0], ["Rh", "3j", 0.5286, 0.4714, 0], ["Rh", "3k", 0.2083, 0.7917, 0.5], ["Sb", "3k", 0.809, 0.191, 0.5], ["As", "1c", "1/3", "2/3", 0]], "relaxed_in": "r²SCAN", "starting_structure": "a calculated one from the Open Quantum Materials Database"}, "values": {"mean_charges_e": {"Sr": 1.35, "Rh": -0.36, "Sb": 0.24, "As": 0.09}, "charges_of_unlike_sites_e": {"Rh1": -0.33, "Rh2": -0.38}, "mean_basin_volumes_Å3": {"Sr": 16.9, "Rh": 17.5, "Sb": 19.7, "As": 13.9}}, "ground_state": {"method": "r²SCAN", "program": "our DFT code", "energy_above_hull_meV_per_atom": 26, "magnetic_order": "none"}, "run_times": {"this_property": ["Our DFT code, r²SCAN single point with Bader charges (11 atoms, 637 k-points): 49 s on 4 vCPUs (AMD EPYC)."]}}